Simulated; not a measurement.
{"formula": "KNaMoO2F4", "space_group": "P4/nmm", "property": "elastic stiffness", "method": {"name": "r²SCAN, from the stresses under small strains with the atoms relaxed, at 0 K", "program": "dft", "known_error": "In our tests of r²SCAN on semiconductors and insulators without moments, the bulk modulus was typically 6% from the measured one (167 crystals), and the shear modulus 4%, mostly too high (57)."}, "notes": ["The remaining notes are on the crystal's structure and ground state.", "The gap in r²SCAN is typically 20 to 30% too narrow, by our tests."], "caution": "Some of these results are doubtful; see the notes after them.", "structure": {"origin_choice": 2, "cell": {"a": 5.953, "c": 8.307}, "sites": [["K", "2a", 0.75, 0.25, 0], ["Na", "2c", 0.25, 0.25, 0.2755], ["Mo", "2c", 0.25, 0.25, 0.7593], ["O", "2c", 0.25, 0.25, 0.5489], ["O", "2c", 0.25, 0.25, 0.9789], ["F", "8j", 0.0206, 0.0206, 0.7673]], "relaxed_in": "r²SCAN", "starting_structure": "a calculated one from the Materials Project"}, "values": {"bulk_modulus_GPa": null, "shear_modulus_GPa": null, "young_modulus_GPa": null, "poisson_ratio": null, "elastically_stable": null, "elastic_constants_GPa": null, "density_g_per_cm3": 3.0}, "ground_state": {"method": "r²SCAN", "program": "dft", "energy_above_hull_meV_per_atom": 158, "magnetic_order": "none"}, "notes_on_the_results": {"notes": ["A strain of about 1% moves atoms by up to 0.40 Å, and that cell ends about 7 meV per atom below the relaxed crystal. So the crystal is unstable, or only a small barrier keeps it from a lower structure, and there are no reliable elastic constants. Atoms of the site F move furthest, one of them roughly along [210], under the strain ε₂ = +1%, ε₅ = −1.5% (x along a and y in the plane of a and b).", "A linear fit to the stresses all the same gives, in GPa, C₁₁ = 42.5, C₁₂ = 20.5, C₁₃ = 20.7, C₃₃ = 59.9, C₄₄ = −43.2, C₆₆ = 27.9 (atoms relaxed under strains of about 1%, x along a and y in the plane of a and b). By those the crystal would be mechanically unstable, but such a fit can't show that it is. These numbers may be far off, and don't count as results.", "That fit includes the lower structure's stress, so its numbers aren't this crystal's."]}, "run_times": {"this_property": ["r²SCAN relaxation in a fixed cell for the elastic constants, 4 runs (18 atoms, 64 k-points): from 14 s (7 steps) to 30 s (10 steps) on 16 vCPUs (AMD EPYC), summing to 91 s."]}}